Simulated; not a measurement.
{"formula": "C6H4O2N2", "space_group": "P-1", "property": "orbital make-up of the electronic states", "method": {"name": "r²SCAN+rVV10, with Löwdin's projections of the states", "program": "our DFT code", "known_error": "In our tests on 61 crystals, our DFT code and VASP agreed within 0.05 eV on a centre and 1 point on a share nine times in ten, but another choice of orbitals often changes a share by 10 to 60% of itself, and typically moves a centre by 0.1 eV, or by 0.3 for an early metal's d and 0.7 for a metal's p."}, "notes": ["Our DFT code projects the states on free atoms' orbitals, made orthogonal by Löwdin's method, and our own script averages over energy, so counts and shares are approximate.", "A shell's centre is the mean energy of the middle 80% of its filled states, over all its element's atoms, and its marks are the means around their 10% and 90% points. Its count includes its share of the bonds, so a formally empty shell has one too.", "Energies are from the valence-band top, and states are counted down to −12 eV. A shell may have gaps between its marks, so its centre is a mean and needn't be a level. Weight in a distant band can pull a mark far out, and the centre too.", "The shares of the highest filled and the lowest empty state are means over any states that are degenerate with them. Those within 0.3 eV can differ, since a flatter band nearby can outweigh that state.", "The rest of the states lies in shells that aren't named, such as most elements' outer s, or in no orbital, as between the atoms.", "The remaining notes are on the crystal's structure and ground state.", "In a crystal of molecules, the gap in r²SCAN+rVV10 was typically 35 to 45% narrower than by G₀W₀ in our tests."], "caution": "Some of these results are doubtful; see the notes after them.", "values": {"filled_shells": {"C 2p": {"electrons_per_atom": 2.7, "centre_eV": -5.08, "lower_mark_eV": -9.4, "upper_mark_eV": -1.5}, "H 1s": {"electrons_per_atom": 0.7, "centre_eV": -5.93, "lower_mark_eV": -9.5, "upper_mark_eV": -3.7}, "O 2p": {"electrons_per_atom": 4.1, "centre_eV": -5.02, "lower_mark_eV": -9.4, "upper_mark_eV": -1.3}, "N 2p": {"electrons_per_atom": 2.7, "centre_eV": -5.65, "lower_mark_eV": -10.6, "upper_mark_eV": -0.8}}, "shares_within_0.3_eV_of_the_valence_band_top_percent": {"C 2p": 41, "N 2p": 32, "O 2p": 27, "the rest": 1}, "shares_within_0.3_eV_of_the_conduction_band_bottom_percent": {"C 2p": 39, "N 2p": 33, "O 2p": 25, "the rest": 2}, "shares_of_the_highest_filled_state_percent": {"C 2p": 45, "N 2p": 27, "O 2p": 26, "the rest": 1}, "shares_of_the_lowest_empty_state_percent": {"C 2p": 42, "N 2p": 30, "O 2p": 25, "the rest": 3}}, "structure": {"cell": {"a": 6.554, "b": 7.179, "c": 7.492, "alpha": 115.45, "beta": 97.68, "gamma": 110.8}, "sites": [["C", "2i", 0.0403, 0.4051, 0.168], ["C", "2i", 0.1113, 0.965, 0.2312], ["C", "2i", 0.1231, 0.1587, 0.8703], ["C", "2i", 0.2012, 0.7224, 0.9377], ["C", "2i", 0.2031, 0.3496, 0.0775], ["C", "2i", 0.2725, 0.9069, 0.1367], ["H", "2i", 0.1783, 0.1122, 0.3899], ["H", "2i", 0.2435, 0.1146, 0.797], ["H", "2i", 0.3188, 0.6717, 0.8638], ["H", "2i", 0.4561, 1.013, 0.2273], ["O", "2i", 0.1166, 0.7166, 0.5037], ["O", "2i", 0.4034, 0.649, 0.3863], ["N", "2i", 0.1616, 0.5926, 0.36], ["N", "2i", 0.4189, 0.4951, 0.2088]], "relaxed_in": "r²SCAN+rVV10", "starting_structure": "a measured one from the Crystallography Open Database"}, "ground_state": {"method": "r²SCAN+rVV10", "program": "our DFT code", "energy_above_hull_meV_per_atom": 565, "magnetic_order": "none"}, "notes_on_the_results": {"notes": ["What a shell has below the lowest energy that is counted, as in the 2s bands of N, O and F, is left out, so its count can be short. That limit may run through a band here, so the marks and centres of N 2p may depend on it.", "The remaining notes are on the crystal's structure and ground state.", "Another structure of this formula, a measured one (COD 2101803) in space group Fdd2, made of separate C₆H₄O₂N₂ molecules whose atoms are bonded differently, lies 161 meV per atom below the crystal."]}, "run_times": {"this_property": ["Our DFT code, r²SCAN+rVV10 single point with density of states (28 atoms, 100 k-points, 900-point k-mesh for the density of states): 55 s on 16 vCPUs (AMD EPYC)."]}}